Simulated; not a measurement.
{"formula": "TiW", "space_group": "I4/mmm", "property": "relaxed structure and formation energy", "method": {"name": "r²SCAN", "program": "dft", "known_error": "On alloys and other crystals with few anions or none in our tests, it missed measured formation enthalpies by 0.05 eV per atom and volumes by 1.5% on average. Its competing phases and elements may have used one too. Put on one zero, their energies agreed within 0.13 meV per atom in nine of ten, but about one magnetic run in fifty ended in another state."}, "notes": ["A learned potential took the relaxation's first steps, and DFT finished it. No distortion of lower symmetry was looked for, except any that an order of spins or orbitals brings, so the crystal may be unstable against one.", "The values with spin–orbit coupling rest on a further run, with no atom moved. All the others leave it out.", "The hull is built from a list of measured and predicted phases of these elements, in the same method. Most of those were relaxed by a learned potential and then loosely by DFT, which in a few left the potential's cell as it was.", "In our tests the cohesive energies of 22 transition metals missed by 0.4 eV per atom on average, and a compound carries its elements' errors in proportion.", "The states at the Fermi level are averaged over about 0.1 eV.", "A label such as Ti1 counts that element's sites, in the structure's order.", "The formation energy is relative to ω-Ti (lower in r²SCAN than its usual form) and bcc W."], "values": {"formation_energy_eV_per_atom": 0.022, "energy_above_hull_meV_per_atom": 75, "cohesive_energy_eV_per_atom": 6.3, "band_gap_eV": 0.0, "states_at_fermi_level_per_eV_per_atom": 1.32, "unenhanced_sommerfeld_coefficient_mJ_per_K2_per_mol_of_atoms": 3.12, "density_g_per_cm3": 11.92, "volume_Å3_per_atom": 16.14, "magnetic_order": "none", "formation_energy_with_spin_orbit_eV_per_atom": 0.029, "band_gap_with_spin_orbit_eV": 0.0, "states_at_fermi_level_with_spin_orbit_per_eV_per_atom": 1.26, "dimensions_of_bonding": 3, "is_polar": false, "nearest_neighbours_Å": {"Ti–W": 2.7, "W–W": 2.73}, "neighbours": {"Ti1": "6 W (4 at 2.78 and 2 at 3.20 Å) and 8 Ti (4 at 2.82 and 4 at 3.18 Å)", "Ti2": "9 W (4 at 2.70, 4 at 3.18 and 1 at 3.34 Å) and 5 Ti (4 at 2.82 and 1 at 3.00 Å)", "W1": "6 Ti (4 at 2.70 and 2 at 3.20 Å) and 8 W (4 at 2.73 and 4 at 3.18 Å)", "W2": "5 W (4 at 2.73 and 1 at 3.11 Å) and 9 Ti (4 at 2.78, 4 at 3.18 and 1 at 3.34 Å)"}, "lowest_mixture_of_other_formulas": [{"formula": "TiW4", "space_group": "R-3m", "share_of_atoms": 0.625, "formation_energy_eV_per_atom": -0.085, "structure_is_from": "our own calculations"}, {"formula": "Ti", "share_of_atoms": 0.375}], "energy_above_that_mixture_meV_per_atom": 75}, "structure": {"cell": {"a": 4.493, "c": 12.791}, "sites": [["Ti", "4d", 0, 0.5, 0.25], ["Ti", "4e", 0, 0, 0.1173], ["W", "4c", 0, 0.5, 0], ["W", "4e", 0, 0, 0.3785]], "relaxed_in": "r²SCAN", "before_relaxation": {"source": "a calculated one from the Open Quantum Materials Database", "space_group": "I4/mmm", "cell": {"a": 4.502, "c": 12.758}, "sites": [["Ti", "4d", 0, 0.5, 0.25], ["Ti", "4e", 0, 0, 0.1186], ["W", "4c", 0, 0.5, 0], ["W", "4e", 0, 0, 0.3769]]}}, "notes_on_the_results": {"notes": ["Another structure of this formula, one from OQMD in space group Cmmm, lies 30 meV per atom below the crystal. That structure has a formation energy of −0.008 eV per atom and 16.0 Å³ per atom, and is listed with 10 atoms in its primitive cell. On its own mesh of k-points, that structure's gap is zero in r²SCAN.", "No lower state came from starting with parallel or opposed spins."]}, "run_times": {"relaxation_and_ground_state": ["The learned potential PET-MAD, first guess at the structure, which DFT may not use (8 atoms): 15 s on 4 vCPUs (AMD EPYC).", "r²SCAN single point, 19 runs: from 8 s (8 atoms, 243 k-points, light settings) to 45 s (8 atoms, 243 k-points, spin-polarised, light settings) on 4 vCPUs (AMD EPYC), summing to 6.2 min.", "r²SCAN relaxation (8 atoms, 288 k-points, 8 steps): 22 s on 4 vCPUs (AMD EPYC).", "r²SCAN relaxation (8 atoms, 800 k-points, 4 steps): 9 s on 16 vCPUs (AMD EPYC).", "r²SCAN single point with band energies (8 atoms, 400 k-points, bands at 172 k-points): 18 s on 4 vCPUs (AMD EPYC).", "r²SCAN single point with density of states (8 atoms, 147 k-points, 1,176-point k-mesh for the density of states): 10 s on 4 vCPUs (AMD EPYC).", "r²SCAN+SOC single point with density of states (8 atoms, 147 k-points, 1,176-point k-mesh for the density of states): 12 s on 16 vCPUs (AMD EPYC).", "Together these used 35 vCPU-minutes."]}}